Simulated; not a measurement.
{"material": "amorphous SiO₂/largely crystalline HfO₂ with an oxide layer of 50% Dy and 50% W", "family": "dipole layers between amorphous silica and largely crystalline hafnia", "design": {"dopant": "Dy", "codopant": "W", "share": 50}, "added_cations_1e14_per_cm2": {"Dy": 3.63, "W": 3.63}, "method": "Learned potentials made this structure. NEP89 quenched the two films, and PET-MAD relaxed them, and then, with every mass set to 25 u, melted the middle of the stack at 5000 K, held it at 3200 K for 4.5 ps, cooled it to 1400 K in 9 ps and then to 100 K, and relaxed it. r²SCAN in our DFT code at 500 eV (PAW, Γ point, dipole correction) then relaxed it for up to 12 steps, towards 0.12 eV/Å. Atoms tagged 0 stayed where the potentials put them, and those tagged 2 moved as one body. The undoped stacks' and crystalline oxides' values were calculated beforehand in our DFT code, with the same PAW files. A threshold shift is the vacuum step of a blank, which is the same stack with a layer of HfO₂, less this stack's. The learned potential is poor for open 4f shells, so it melted Y in place of Dy, and only the DFT relaxation tells the two apart. There Dy is trivalent, with its 4f electrons held in the core, so their levels are left out of the gap.", "check_against_measurements": "This method missed its check: for six elements, differences between mean shifts were 0.32 V off, where 0.25 was allowed and predicting no change gives 0.44. That supports a large change's direction, and not its size. The other quantities are unchecked. Measured with Dy alone, in other stacks: about −0.25 V from a 1 nm cap, of which an unknown share reached the interface (Van Elshocht et al., Journal of Vacuum Science and Technology B 27, 209, 2009). No measured shift was compared for W.", "limits": "There is no silicon channel, gate metal or fixed charge, and the layer was put at the interface by hand. The potentials have no explicit long-range electrostatics. PET-MAD's energies favour large dipoles more than r²SCAN's do, so it probably exaggerates differences between layers. The slab's free faces can set its gap. The melt's height is fixed by an assumed volume for each oxide, which the added thickness mostly repeats.", "note": "This is one small glass. Its step scatters from glass to glass by 0.6 to 1.2 V, depending on the layer, so only the mean of many is a prediction. A state's shares are as our DFT code divides it among the atoms, and another division would give other shares.", "caution": "Some of these results are doubtful; see the notes after them.", "zero_of_the_shifts": "The blank only adds HfO₂ to HfO₂, which should shift nothing, yet its vacuum step lies 0.26 ± 0.05 V from that of the stack with no layer, for an unknown cause. So the zero of these shifts is unsure by about that much, and those from the blank were mostly more negative than the measured ones.", "threshold_shift_of_all_cells_V": {"mean": -0.297, "standard_error": 0.073, "cells": 128, "mean_from_the_stack_with_no_layer": -0.032}, "r2SCAN": {"vacuum_step_hafnia_less_silica_eV": -1.067, "slab_gap_eV": 3.016, "highest_filled_state_shares": {"O": 0.95, "Si": 0.0, "Hf": 0.05, "W": 0.0, "Dy": 0.0}, "lowest_empty_state_shares": {"O": 0.4, "Si": 0.0, "Hf": 0.09, "W": 0.52, "Dy": 0.0}, "threshold_shift_V": -0.791, "largest_force_left_eV_per_angstrom": 0.803, "dopants": {"Dy": {"effective_coordination_number": 5.67, "oxygen_bond_angstrom": 2.287, "share_of_its_oxygens_on_Si": 0.35, "share_of_its_oxygens_on_Hf": 0.48}, "W": {"effective_coordination_number": 4.28, "oxygen_bond_angstrom": 1.818, "share_of_its_oxygens_on_Si": 0.17, "share_of_its_oxygens_on_Hf": 0.5}}, "Si_O_Si_bridges": 44, "oxygens_on_one_Si": 8, "O_O_bonds": 0}, "structure_from_the_learned_potentials": {"cell_angstrom": [10.5, 10.5, 30.0], "elements": "O O Si O Si O O O O O Si Si O O O O O O O Si O O Si O O O O O Si O O O O Si O Si O Si O O Si O O O Si O O O Si O Si Si Si Si Si O O O O O O O O O Si Si Si Si O Si O Si Hf O O O Hf Hf O O O O O O Hf Hf O O O O O O O O O O O O O O O Hf Hf O O Hf Hf O O Hf Hf O O O Hf O O Hf Hf Hf O Hf O O O O O Hf O O Hf Hf O Hf O O O O Hf Hf O O Hf Hf O W Dy O O O O O O O O W O O O O O W Dy O O O Dy W O Dy", "tags": "00010011011110000011101100110101000001010110010010111111110011111000000011221221212122212111122122222211211112222122112211212112221121111212111211111111111111111111111111", "positions_angstrom": [[3.497, 2.172, 6.274], [4.709, 10.22, 8.601], [0.591, 2.062, 8.636], [7.309, 2.468, 8.976], [2.102, 1.363, 6.284], [1.678, 7.81, 5.176], [0.459, 2.666, 10.259], [4.541, 4.849, 12.824], [9.574, 1.588, 8.292], [8.535, 0.557, 10.535], [7.062, 3.885, 9.612], [10.208, 6.254, 12.03], [5.868, 3.896, 10.714], [1.025, 2.388, 5.619], [9.637, 4.157, 6.367], [4.038, 8.484, 5.828], [7.383, 0.137, 8.243], [5.687, 0.768, 6.434], [6.579, 6.093, 11.649], [5.252, 5.209, 11.428], [10.231, 6.315, 10.415], [10.448, 8.305, 8.909], [4.485, 1.049, 9.559], [8.524, 4.071, 10.372], [1.365, 6.654, 7.557], [8.922, 6.267, 7.988], [8.053, 7.695, 10.127], [2.325, 7.775, 9.831], [2.509, 8.99, 5.934], [0.481, 0.062, 11.555], [2.26, 10.498, 5.409], [3.065, 1.159, 10.252], [4.19, 7.248, 8.205], [8.236, 1.189, 9.111], [9.948, 6.637, 5.642], [6.011, 10.142, 7.575], [7.526, 5.428, 5.947], [3.895, 7.393, 9.794], [5.747, 3.474, 6.349], [4.807, 10.343, 12.797], [4.978, 2.168, 6.889], [8.861, 7.097, 12.551], [0.896, 6.607, 13.024], [4.911, 2.234, 8.532], [9.001, 5.64, 6.496], [6.576, 8.481, 12.425], [5.216, 6.1, 6.309], [1.629, 1.094, 7.833], [9.744, 3.401, 11.228], [0.963, 3.523, 7.996], [4.983, 8.834, 12.243], [9.37, 7.147, 9.295], [5.365, 1.311, 12.368], [3.518, 3.747, 13.451], [7.517, 7.396, 11.65], [4.187, 5.958, 10.478], [4.705, 8.5, 10.676], [3.195, 4.126, 14.987], [6.573, 4.87, 8.402], [2.074, 9.091, 7.487], [8.808, 10.205, 13.041], [5.589, 1.161, 10.78], [10.072, 4.614, 12.299], [2.018, 3.664, 12.842], [9.483, 0.507, 11.864], [6.244, 4.941, 6.795], [4.938, 7.596, 6.837], [1.471, 7.997, 8.482], [6.199, 8.6, 7.109], [1.042, 6.544, 5.958], [1.518, 5.007, 5.674], [0.704, 3.779, 6.394], [10.042, 9.041, 20.543], [4.24, 3.45, 17.305], [6.448, 6.498, 23.008], [9.948, 3.975, 22.819], [6.554, 3.705, 20.847], [8.198, 5.383, 23.301], [8.193, 9.262, 24.754], [10.258, 10.2, 18.94], [6.448, 3.974, 22.817], [8.181, 4.956, 21.196], [2.947, 6.497, 23.01], [8.137, 2.504, 20.458], [4.697, 5.384, 23.3], [1.196, 0.135, 23.286], [8.2, 6.823, 24.821], [7.478, 0.178, 15.326], [9.946, 1.254, 23.0], [2.96, 10.317, 19.213], [8.434, 10.152, 20.871], [8.854, 2.963, 14.841], [4.994, 5.391, 21.132], [4.695, 9.263, 24.758], [4.697, 6.822, 24.824], [1.066, 5.092, 21.048], [6.444, 9.226, 22.805], [4.695, 4.009, 24.77], [9.947, 6.5, 22.999], [4.695, 1.567, 24.815], [9.948, 9.229, 22.803], [6.448, 7.972, 24.391], [2.829, 3.769, 20.699], [4.6, 10.407, 21.182], [2.947, 9.224, 22.804], [8.564, 6.538, 17.688], [9.81, 3.707, 20.611], [1.038, 2.582, 20.849], [3.798, 8.043, 13.058], [1.196, 5.383, 23.299], [9.948, 7.971, 24.386], [1.198, 4.009, 24.771], [1.196, 1.566, 24.817], [2.875, 2.366, 19.255], [2.947, 7.972, 24.392], [2.946, 1.25, 22.999], [2.522, 6.48, 15.236], [3.287, 5.086, 16.887], [9.947, 2.716, 24.399], [6.447, 2.716, 24.397], [1.917, 0.911, 17.239], [1.22, 1.106, 19.357], [8.196, 4.009, 24.773], [9.868, 4.844, 18.872], [2.945, 3.973, 22.816], [1.456, 7.833, 20.386], [3.097, 5.242, 19.339], [4.695, 0.134, 23.285], [1.192, 6.822, 24.821], [6.446, 1.25, 23.003], [9.421, 3.657, 17.053], [4.446, 1.185, 19.693], [8.196, 1.567, 24.819], [3.008, 9.067, 20.74], [1.185, 10.343, 21.113], [3.426, 9.033, 15.645], [9.739, 7.419, 19.185], [1.196, 9.262, 24.757], [0.995, 6.181, 19.298], [8.197, 0.137, 23.285], [4.682, 2.722, 20.995], [6.83, 6.837, 19.064], [6.182, 3.223, 17.446], [2.947, 2.716, 24.395], [9.772, 5.451, 16.151], [5.171, 6.259, 19.38], [8.348, 0.883, 18.975], [10.094, 0.405, 15.804], [4.688, 6.317, 17.588], [5.992, 2.746, 15.429], [7.98, 2.139, 17.035], [9.554, 2.155, 12.247], [6.749, 1.764, 13.092], [1.527, 5.744, 17.458], [4.161, 2.301, 12.894], [2.56, 8.119, 14.507], [7.62, 4.696, 17.278], [10.122, 2.335, 18.662], [8.338, 7.959, 16.472], [5.902, 4.402, 19.109], [0.921, 8.822, 14.57], [7.439, 1.873, 14.84], [1.901, 1.564, 11.958], [0.709, 3.104, 15.972], [6.113, 1.553, 18.707], [4.352, 7.744, 20.002], [9.146, 9.114, 14.821], [1.092, 1.32, 15.756], [1.978, 1.048, 14.255], [0.86, 4.95, 14.51]]}, "structure_after_r2SCAN": {"cell_angstrom": [10.5, 10.5, 30.0], "elements": "O O Si O Si O O O O O Si Si O O O O O O O Si O O Si O O O O O Si O O O O Si O Si O Si O O Si O O O Si O O O Si O Si Si Si Si Si O O O O O O O O O Si Si Si Si O Si O Si Hf O O O Hf Hf O O O O O O Hf Hf O O O O O O O O O O O O O O O Hf Hf O O Hf Hf O O Hf Hf O O O Hf O O Hf Hf Hf O Hf O O O O O Hf O O Hf Hf O Hf O O O O Hf Hf O O Hf Hf O W Dy O O O O O O O O W O O O O O W Dy O O O Dy W O Dy", "tags": "00010011011110000011101100110101000001010110010010111111110011111000000011221221212122212111122122222211211112222122112211212112221121111212111211111111111111111111111111", "positions_angstrom": [[3.497, 2.172, 6.274], [4.709, 10.22, 8.601], [0.591, 2.062, 8.636], [7.329, 2.474, 8.993], [2.102, 1.363, 6.284], [1.678, 7.81, 5.176], [0.491, 2.651, 10.238], [4.554, 4.79, 12.776], [9.574, 1.588, 8.292], [8.513, 0.462, 10.512], [7.099, 3.901, 9.599], [10.168, 6.177, 12.159], [5.93, 3.884, 10.714], [1.025, 2.388, 5.619], [9.637, 4.157, 6.367], [4.038, 8.484, 5.828], [7.383, 0.137, 8.243], [5.687, 0.768, 6.434], [6.496, 6.15, 11.617], [5.24, 5.177, 11.383], [10.274, 6.387, 10.538], [10.448, 8.305, 8.909], [4.493, 1.038, 9.539], [8.578, 4.135, 10.309], [1.365, 6.654, 7.557], [8.922, 6.267, 7.988], [8.072, 7.655, 10.099], [2.32, 7.753, 9.83], [2.509, 8.99, 5.934], [0.434, 0.015, 11.518], [2.26, 10.498, 5.409], [3.06, 1.136, 10.188], [4.19, 7.248, 8.205], [8.236, 1.189, 9.111], [9.948, 6.637, 5.642], [6.011, 10.142, 7.575], [7.526, 5.428, 5.947], [3.874, 7.319, 9.776], [5.747, 3.474, 6.349], [4.674, 10.217, 12.675], [4.978, 2.168, 6.889], [8.777, 7.035, 12.575], [0.574, 6.588, 13.439], [4.911, 2.234, 8.532], [9.001, 5.64, 6.496], [6.661, 8.572, 12.317], [5.216, 6.1, 6.309], [1.629, 1.094, 7.833], [9.774, 3.401, 11.162], [0.963, 3.523, 7.996], [5.045, 8.74, 12.181], [9.414, 7.117, 9.321], [5.45, 1.106, 12.306], [3.646, 3.571, 13.33], [7.5, 7.393, 11.598], [4.136, 5.861, 10.424], [4.725, 8.389, 10.639], [3.427, 3.784, 14.898], [6.573, 4.87, 8.402], [2.074, 9.091, 7.487], [8.96, 10.292, 13.185], [5.624, 1.064, 10.71], [10.162, 4.545, 12.254], [2.114, 3.531, 12.815], [9.465, 0.524, 11.831], [6.244, 4.941, 6.795], [4.938, 7.596, 6.837], [1.471, 7.997, 8.482], [6.199, 8.6, 7.109], [1.042, 6.544, 5.958], [1.518, 5.007, 5.674], [0.704, 3.779, 6.394], [10.355, 7.966, 20.236], [4.532, 2.506, 17.019], [6.748, 5.347, 22.694], [10.248, 2.824, 22.504], [6.876, 2.461, 20.549], [8.498, 4.232, 22.986], [8.494, 8.111, 24.44], [10.583, 9.138, 18.639], [6.748, 2.823, 22.502], [8.457, 3.794, 20.878], [3.248, 5.346, 22.696], [8.497, 1.336, 20.226], [4.997, 4.233, 22.986], [1.496, -1.016, 22.972], [8.501, 5.672, 24.506], [7.71, -0.921, 15.211], [10.247, 0.104, 22.686], [3.239, 9.23, 18.879], [8.738, 9.031, 20.56], [9.017, 2.093, 14.756], [5.147, 4.21, 20.845], [4.995, 8.112, 24.444], [4.998, 5.671, 24.509], [1.379, 4.006, 20.737], [6.745, 8.075, 22.491], [4.996, 2.858, 24.455], [10.248, 5.349, 22.684], [4.995, 0.416, 24.501], [10.248, 8.078, 22.489], [6.748, 6.822, 24.077], [3.178, 2.707, 20.391], [4.878, 9.297, 20.86], [3.248, 8.073, 22.49], [8.839, 5.598, 17.398], [10.131, 2.602, 20.311], [1.374, 1.493, 20.561], [4.072, 7.795, 13.093], [1.496, 4.232, 22.985], [10.248, 6.82, 24.071], [1.498, 2.858, 24.457], [1.497, 0.416, 24.503], [3.206, 1.317, 18.97], [3.248, 6.821, 24.077], [3.246, 0.099, 22.685], [2.897, 6.24, 15.284], [3.652, 4.203, 16.881], [10.247, 1.565, 24.084], [6.747, 1.565, 24.082], [2.207, 0.066, 16.957], [1.527, 0.06, 19.054], [8.496, 2.858, 24.459], [10.18, 3.791, 18.588], [3.246, 2.822, 22.501], [1.756, 6.741, 20.044], [3.306, 4.182, 18.951], [4.996, -1.017, 22.97], [1.492, 5.671, 24.506], [6.747, 0.099, 22.688], [9.658, 2.63, 16.783], [4.732, 0.091, 19.386], [8.497, 0.416, 24.505], [3.288, 7.988, 20.428], [1.494, 9.245, 20.81], [4.19, 8.633, 15.831], [10.037, 6.366, 18.877], [1.496, 8.111, 24.443], [1.261, 5.11, 18.986], [8.497, -1.014, 22.971], [4.975, 1.578, 20.731], [7.227, 5.852, 18.977], [6.475, 2.2, 17.154], [3.247, 1.565, 24.08], [9.94, 4.565, 15.99], [5.593, 5.218, 19.205], [8.662, -0.203, 18.673], [10.216, -0.191, 15.606], [5.149, 5.396, 17.427], [6.249, 1.515, 15.241], [8.248, 1.116, 16.854], [9.481, 2.156, 12.131], [6.91, 1.182, 12.93], [1.756, 4.89, 17.027], [4.338, 2.205, 12.771], [3.138, 7.895, 14.723], [7.867, 3.703, 17.007], [10.406, 1.289, 18.406], [8.876, 7.127, 16.23], [6.233, 3.362, 18.886], [1.567, 8.789, 14.848], [7.796, 0.775, 14.617], [1.944, 1.455, 11.908], [0.999, 2.282, 15.752], [6.432, 0.598, 18.533], [4.678, 6.631, 19.85], [9.55, 8.378, 14.622], [1.354, 0.495, 15.491], [2.252, 0.612, 13.941], [1.17, 4.688, 14.747]]}, "notes_on_the_results": {"known_limit": "Where our DFT code holds a lanthanide's 4f shell in the core, it uses pslibrary's PAW files with an added f projector. That projector was set by agreement with VASP, so a repeat in VASP isn't wholly independent. "}, "run_times": ["melt and quench of 2 cells with the learned potential PET-MAD, 64 runs (170 atoms): 2,054 to 5,430 s each on 4 vCPUs (AMD EPYC, Intel Xeon).", "r²SCAN relaxation in our DFT code, 128 runs (170 atoms): 115 to 960 s each on 16 vCPUs (AMD EPYC, Intel Xeon).", "HSE06 single point in our DFT code, 4 runs (170 atoms): 704 to 1,156 s each on 16 vCPUs (AMD EPYC, Intel Xeon)."]}